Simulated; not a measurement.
{"step": "Mo(CH2CHCH2)Cp(CO)2* → Mo(CH2CHCH2)(CO)2* + (Cp)*", "covered_by": "CH2CHCH2*, 5 in the cell, or 2.9 a nm²", "abbreviations": {"Cp": "cyclopentadienyl, C5H5"}, "face": "Mo(110)", "about": "Part of a network of reactions for the thermal atomic layer deposition of Mo on itself. The slab was cut from the crystal at rev-vdW-DF2's lattice (a = 3.149 Å), and is 6.7 Å thick, with its lowest 50% of atoms held. In rev-vdW-DF2's tests of this slab with Cl, CO and an adatom, a finer k-mesh than the energies' moved an energy of adsorption by up to 0.03 eV (1.5%), a wider cell (where the site was the same) by 0.02 eV (0.8%), and more held layers by 0.02 eV (0.9%), where the percentages are of those energies' mean size. ", "method": "Plane-wave PAW DFT in our DFT code. rev-vdW-DF2 made the structures and vibrations, from starts that learned potentials proposed, and r²SCAN+rVV10, optB88-vdW and RPBE are single points on those structures. optB88-vdW is close kin to rev-vdW-DF2, so their agreement shows little. RPBE has no dispersion, so it binds large fragments too weakly, to the slab and to each other. A star marks what is adsorbed. Energies are electronic, with no zero-point energy unless they say so. PET-MAD ran with D3 dispersion. The slab is Mo100, with its lowest 50 atoms held, in a cell of 1.75 nm² by 25 Å, with a dipole correction. Its k-mesh is 2×2 shifted for structures and 3×3 for energies, which are extrapolated from a Gaussian smearing of 0.2 eV. Each energy had a search for lower electronic states. rev-vdW-DF2's also tested for a magnet, and the other methods have spin only where it found one. In a bond or a structure the slab's atoms are marked (s) and the layer's (l), and z is from the slab's highest atom under the layer alone. Atoms count as bonded within 1.22 times the sum of their covalent radii plus 0.1 Å, and hollows of different stacking aren't told apart. Wavenumbers are with the slab held still, so by the reduced mass the stretch of a bond to one of its atoms is too low, by up to about half where that atom is much the lighter. The layer is held still too, so the stretch of a heavy atom's bond to one of its light atoms can be several times too low. The layer's copies are spectators, and whatever the equation names is added to them. Every structure has that same count, which stay whole on the slab but are arranged anew, and its energy is taken against the layer alone, as its own search arranged it, which needn't be the lowest way. What is added can squeeze the spectators into the rest of a small cell, which can cost more than on a wide face at this coverage. Only a metal atom that is added, bare or in a complex, may bond to spectators, and not if one of its ligands is their like. Any other bond to one counts as another species, and so as another step. Whether such a layer would form, or last at a process's temperature, isn't tested here. Each reactant and product is at its lowest found, in a cell of its own with the whole layer. But Mo(CH2CHCH2)Cp(CO)2* was sought by landing the free molecule, so a lower form may lie behind a barrier. A path may pass through such a form, and the values still count from the given one.", "the_layer_alone_in_rev-vdW-DF2": {"copies_by_their_bonds": {"C to 1 Mo; C to 2 Mo; C to 3 Mo; H to 1 Mo (×2)": 5}}, "search": "The learned potential PET-MAD began 64 scans, tried tops in 96 further arrangements of the spectators, and refined the lowest. DFT tried 1 of its lowest paths, and a lower one may exist. Moves between sites, of the spectators too, are taken to be faster than the step.", "known_errors": ["Against 15 barriers of small molecules on Ru, Rh, Ir and NiAl, derived from measurements (three are those of functionals that match molecular beams, one of them RPBE), the mean absolute error was 0.41 eV (46% of the mean size) in rev-vdW-DF2, 0.50 (55%) in r²SCAN+rVV10, 0.35 (39%) in optB88-vdW and 0.16 (18%) in RPBE. On average rev-vdW-DF2 put the 7 from the gas 0.56 eV (77%) too low, the 5 splittings on the surface 0.29 eV (31%) too low and the 3 recombinations 0.28 eV (22%) too high. In rev-vdW-DF2, 29 differences between them of over 0.2 eV (0.87 on average) were 58% off, and 86% had the right sign. So rev-vdW-DF2 missed our pass mark (0.2 eV and 25%, with differences under 50% off and 85% right in sign). RPBE met it. Trends between faces are barely tested. No measured case had a halogen, a precursor or a large ligand, or was on Mo or a silicide.", "In all 26 whole reactions that were checked against tabulated enthalpies (of metal halides, carbonyls and RuO₄), all four methods put the way from the gaseous precursor to the film too far uphill, by a mean 1.6 to 1.9 eV a molecule (47% to 57% of the mean size). Their spread doesn't show this error, and how it's shared among the steps is unknown.", "That check is of clean faces. Among spectators only two values were checked, water's binding among O on Ru and CO's barrier to burning among O on Rh (with 0.44 of a layer, against the measured 0.5), and the mean absolute error was 0.18 eV (20% of the mean size) in rev-vdW-DF2, 0.33 (37%) in r²SCAN+rVV10, 0.18 (21%) in optB88-vdW and 0.27 (30%) in RPBE. These are too few for a pass.", "A lower arrangement may exist. A fragment that is no step's reactant has seldom had such a start.", "Of 161 random states and tops on covered faces, a search twice as long from another seed found one lower by over 0.1 eV for 29 (18%), by 1.12 eV at most, and only a higher one for 25. It found one for 1 of the 2 that had none.", "In 14 random cases with no spin in the narrower cells, VASP's r²SCAN+rVV10 gave the saddles' heights over their two ends within 0.008 eV of this program's on average (1.0% of their mean size), and 0.04 eV at worst."], "outcome": "On the lowest proposed path DFT couldn't converge this step's saddle, so the barrier is only an estimate, which may be too high or too low. The top is no stationary point: DFT relaxed it with its reacting coordinates held where PET-MAD's path was highest, and with springs on any other bond within the adsorbate that was about to part. Its distances from the slab were held too, as a first relaxation slid away from that point or was otherwise unsound. ", "top_above_the_reactants_eV": {"clean": {"rev-vdW-DF2": 1.44, "r²SCAN+rVV10": 1.61, "optB88-vdW": 1.37, "RPBE": 1.63}}, "top_above_the_free_molecule_eV": {"clean": {"rev-vdW-DF2": -3.73, "r²SCAN+rVV10": -4.14, "optB88-vdW": -3.48, "RPBE": -0.7}}, "entrance": "PET-MAD pressed the molecule through the layer onto the slab and lifted it off in several ways, and DFT relaxed only the highest point of the lowest one or two, with the height of its centre held and springs that keep its bonds from stretching far, which can raise it. A point whose layer then moved by over 0.8 Å is passed over, so the easiest way in may be lower. It lay 4.6 Å from the slab, and at -0.05 eV against the free molecule in rev-vdW-DF2. So no clear barrier over the gas was seen, but the potential may hide one further in.", "in_rev-vdW-DF2": {"apart": {"Mo(CH2CHCH2)Cp(CO)2*": "Mo to 4 Mo; C to 2 Mo (×2); C to 1 Mo; C to 3 Mo (×2); O to 1 Mo; O to 2 Mo"}, "at_the_top": {"bonds_to_the_slab_Å": {"Mo1–Mo(s)": [2.49, 2.68, 2.98, 2.99], "C2–Mo(s)": [2.36, 2.41, 2.44], "H3–Mo(s)": [2.06], "C5–Mo(s)": [2.18], "C7–Mo(s)": [2.34, 2.4], "H8–Mo(s)": [2.1], "C20–Mo(s)": [2.15, 2.25, 2.33], "O21–Mo(s)": [2.14, 2.37], "C22–Mo(s)": [2.16, 2.23, 2.34], "O23–Mo(s)": [2.13, 2.5]}, "own_bonds_Å": {"C2–H3": 1.16, "Mo1–C5": 2.44, "C2–C5": 1.49, "C5–C7": 1.46, "C7–H8": 1.14, "C10–C12": 1.42, "C12–C14": 1.42, "C14–C16": 1.42, "C10–C18": 1.42, "C16–C18": 1.42, "Mo1–C20": 2.08, "C20–O21": 1.36, "Mo1–C22": 2.05, "C22–O23": 1.35}, "bader_charge_e": -3.29, "bader_charges_e": {"Mo1": 0.84, "C2": -0.41, "C5": -0.32, "C7": -0.37, "C10": -0.09, "C12": -0.09, "C14": -0.11, "C16": -0.09, "C18": -0.08, "C20": -0.29, "O21": -1.07, "C22": -0.25, "O23": -1.09}, "work_function_eV": {"the_layer_alone": 3.57, "with_it": 4.67}, "wavenumbers_cm-1": "76i 47i 21 33 53 76 126 144 167 189 199 213 224 260 309 334 340 342 360 381 407 419 455 468 474 495 568 571 623 633 638 647 669 690 693 728 819 821 909 937 939 960 993 996 1020 1030 1059 1070 1104 1117 1134 1201 1202 1246 1247 1328 1342 1412 1415 2346 2508 2775 2958 2991 3094 3102 3116 3119 3134", "to_the_nearest_spectators_Å": ["H4–H(l) 1.65", "O23–H(l) 2.03", "O23–H(l) 2.18"]}}, "notes": ["On the clean face, the reactants are still whole on both sides of the saddle, so it only changes how they're bound. ", "In RPBE the reactant lies above the free molecule at this structure, so barriers and rates from that state mean little there."], "doubts": ["Some of these results are doubtful; see the notes after them."], "notes_on_the_results": {"doubts": ["In rev-vdW-DF2 1 of 4 starts of Mo(CH2CHCH2)Cp(CO)2* didn't stay as they were. The lowest of those became MoCp(CO)2* + CH2CHCH2*, 0.14 eV below the given state, which may be short-lived.", "On PET-MAD 19 of 112 starts of Mo(CH2CHCH2)Cp(CO)2* on the clean face broke up, so it may split as it lands. Its state is only the lowest that stayed whole."]}, "run_times": ["a search for a fragment's layers with the learned potential PET-MAD (188 atoms): 5,809 s on 16 vCPUs (Intel Xeon).", "anneals by molecular dynamics, and relaxations with a learned potential, and not DFT (140 atoms): 139 s on one shared H100.", "relaxations with a learned potential, and not DFT (140 atoms): 2 s on one shared H100.", "rev-vdW-DF2 relaxation of a slab in our DFT code, 5 runs (140 atoms): 140 to 837 s each on 16 vCPUs (AMD EPYC, Intel Xeon).", "rev-vdW-DF2 single point on a slab in our DFT code, with a search for lower electronic states, 3 runs (140 to 163 atoms): 127 to 917 s each on 16 vCPUs (AMD EPYC, Intel Xeon).", "a search for a fragment's poses with the learned potential PET-MAD (123 atoms): 1,533 s on 16 vCPUs (AMD EPYC).", "a search for a step's saddles with the learned potential PET-MAD, 2 runs (123 to 163 atoms): 3,701 to 5,050 s each on 16 vCPUs (AMD EPYC).", "a search for a fragment's poses among spectators with the learned potential PET-MAD (163 atoms): 1,468 s on 16 vCPUs (AMD EPYC).", "rev-vdW-DF2 search for a saddle and its ends in our DFT code, with the learned potential PET-MAD choosing the steps (163 atoms): 3,195 s on 16 vCPUs (AMD EPYC).", "r²SCAN+rVV10 single point on a slab in our DFT code, with a search for lower electronic states, 2 runs (140 to 163 atoms): 908 to 951 s each on 16 vCPUs (Intel Xeon).", "optB88-vdW single point on a slab in our DFT code, with a search for lower electronic states, 2 runs (140 to 163 atoms): 109 to 305 s each on 16 vCPUs (AMD EPYC, Intel Xeon).", "RPBE single point on a slab in our DFT code, with a search for lower electronic states, 2 runs (140 to 163 atoms): 87 to 141 s each on 16 vCPUs (AMD EPYC).", "rev-vdW-DF2 relaxation of a held top in our DFT code, with the learned potential PET-MAD choosing the steps (163 atoms): 282 s on 16 vCPUs (Intel Xeon).", "rev-vdW-DF2 force constants of an adsorbate by finite differences in our DFT code, 4 runs (163 atoms): 1,711 to 4,298 s each on 16 vCPUs (AMD EPYC, Intel Xeon)."]}